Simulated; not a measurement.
{"formula": "Sr3Pd2O6", "space_group": "C2/c", "property": "large polarons", "method": {"name": "r²SCAN, by Fröhlich's model and Feynman's solution of it, from the band masses, the Born charges and the vibrations at Γ", "program": "dft", "known_error": "In our tests on six simple semiconductors and halides, the electrons' coupling lay within 20% of the value that follows from measurements in five (listed by Devreese, arXiv:cond-mat/0004497) and was half of it in CuCl (whose measured phonon we took from memory), and holes, edges of d or f bands and compounds of Pb, Bi or Po weren't tested."}, "notes": ["Masses are in electron masses, at the polar phonons' energy from each band edge, and α is the Fröhlich coupling. The model leaves out short-range forces, which can trap a carrier whatever its α.", "Here k is in the reciprocal vectors of the cell that is given.", "The remaining notes are on the crystal's structure and ground state.", "In our tests on compounds of Rh, Ir, Pd, Pt or Au with oxygen or a halogen, the gap in r²SCAN was typically 30 to 50% narrower than HSE06's, which may itself be too wide."], "values": {"electron_frohlich_coupling": null, "electron_polaron_binding_meV": null, "electron_polaron_mass_m_e": null, "hole_frohlich_coupling": null, "hole_polaron_binding_meV": null, "hole_polaron_mass_m_e": null, "mean_longitudinal_polar_phonon_meV": 46}, "structure": {"cell": {"a": 9.382, "b": 9.823, "c": 6.738, "beta": 90.57}, "sites": [["Sr", "4e", 0, 0.0964, 0.25], ["Sr", "8f", 0.1849, 0.4254, 0.3735], ["Pd", "4c", 0.25, 0.25, 0], ["Pd", "4e", 0, 0.6836, 0.25], ["O", "8f", 0.0555, 0.331, 0.0436], ["O", "8f", 0.1532, 0.07, 0.933], ["O", "8f", 0.2168, 0.3158, 0.7187]], "relaxed_in": "r²SCAN", "starting_structure": "a guess, made by putting other elements into another crystal's structure, and relaxing or resizing it with learned potentials"}, "ground_state": {"method": "r²SCAN", "program": "dft", "energy_above_hull_meV_per_atom": 0, "magnetic_order": "none"}, "notes_on_the_results": {"notes": ["ε∞ is 5.19 and ε₀ is 12.6, and 1/ε∞ − 1/ε₀, as a mean over directions, is 0.115. The longitudinal polar modes that screen most lie between 21 and 76 meV. One mean stands for them only roughly.", "Electrons, at Γ: the conductivity mass is 3.5, and α uses ⟨√m⟩² = 9.7. Summed over the polar modes, α is 6.48, and with a mean phonon of 46 meV the length √(ħ/2mω) is 2.9 Å. The polaron is bound by 338 meV, and its mass is 32. By direction and band, the masses run from about 2.6 to 36 or more, so one mass stands for them only roughly. The polaron's binding and mass are unsure, since so strongly coupled a carrier may well trap itself and hop, which a large polaron's model doesn't describe. None of these numbers for the electrons counts as a value, since in some directions their band turns back short of the energy at which its mass is fitted, which can make the conductivity mass several times too light, and since in r²SCAN another valley at a point near k = (0.65, 0.01, 0.12), or a flat stretch of the band, lies within 0.05 eV of their edge, and the model leaves that out.", "Holes, at Γ: the conductivity mass is 4.4, and α uses ⟨√m⟩² = 5.2. Summed over the polar modes, α is 4.80, and with a mean phonon of 46 meV the length √(ħ/2mω) is 4.0 Å. The polaron is bound by 237 meV, and its mass is 23. With the band's anisotropy, the coupling is taken to add to the polaron's mass as α = 5.57 would in a round band. By direction and band, the masses run from about 2.2 to 11 or more, so one mass stands for them only roughly. The polaron's mass is unsure, since at so strong a coupling it rises steeply with any error in α, and the carrier may trap itself. None of these numbers for the holes counts as a value, since in r²SCAN another valley at the zone-boundary point k = (0.5, 0.5, −0.5), or a flat stretch of the band, lies within 0.05 eV of their edge, and the model leaves that out."]}, "run_times": {"this_property": ["r²SCAN DFPT Γ-point phonons, permittivity and Born charges with their ground state (22 atoms, 48 k-points, further k-points of its own for the field's response): 2.4 min on 16 vCPUs (Intel Xeon).", "r²SCAN single point with band energies (22 atoms, 32 k-points, bands at 105 k-points): 12 s on 16 vCPUs (AMD EPYC).", "r²SCAN single point with band energies, 5 runs (22 atoms, 32 k-points): from 24 s (bands at 7 k-points) to 33 s (bands at 15 k-points) on 4 vCPUs (Intel Xeon), summing to 2.4 min.", "Together these used 51 vCPU-minutes."]}}